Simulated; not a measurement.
{"formula": "CsTlCeF6", "space_group": "P312", "property": "effective masses", "method": {"name": "r²SCAN without spin–orbit coupling or phonons, as the bare bands' conductivity masses, averaged over each edge's carriers at 300 K", "program": "The DFT code and BoltzTraP2 26.3.1"}, "notes": ["A carrier's mass is the harmonic mean over directions.", "The distance to the next band is the least at one k-point, among the states within 0.1 eV of the edge.", "A density-of-states mass gives the effective density of states at 300 K, and can lie under the conductivity mass where a band isn't parabolic.", "Spin–orbit coupling on its heavy atoms can change the masses markedly.", "Values are capped at 50 mₑ. A heavier mass is only rough, and the interpolation's noise can make it far too light.", "Coordinates of k are in the reciprocal axes of the conventional cell.", "The remaining notes are on the crystal's structure and ground state.", "Without spin–orbit coupling, the gap in r²SCAN of a halide of Tl or Pb is typically about 10% too narrow."], "caution": "Some of these results are doubtful; see the notes after them.", "structure": {"cell": {"a": 6.857, "c": 5.517}, "sites": [["Cs", "1a", 0, 0, 0], ["Tl", "1d", "1/3", "2/3", 0.5], ["Ce", "1f", "2/3", "1/3", 0.5], ["F", "6l", 0.4035, 0.0626, 0.7113]], "relaxed_in": "r²SCAN", "starting_structure": "a calculated one from the Alexandria database"}, "values": {"electron_mass_mₑ": "over 50", "electron_masses_by_direction_mₑ": {"in the ab plane": "over 50", "along c": "over 50"}, "electron_density_of_states_mass_mₑ": 45, "effective_density_of_conduction_states_at_300_K_per_cm3": 7.5e+21, "conduction_bottom_at": "A", "distance_to_the_next_conduction_band_eV": 0.25, "hole_mass_mₑ": 30, "hole_masses_by_direction_mₑ": {"in the ab plane": 44, "along c": 18}, "hole_density_of_states_mass_mₑ": 22, "effective_density_of_valence_states_at_300_K_per_cm3": 2.7e+21, "valence_top_at": "near k = (0.33, 0.33, 0.46)", "distance_to_the_next_valence_band_eV": 1.15}, "ground_state": {"method": "r²SCAN", "program": "dft", "energy_above_hull_meV_per_atom": 64, "magnetic_order": "none"}, "notes_on_the_results": {"notes": ["The conduction band comes within 0.02 eV of its bottom at a point near k = (0.33, 0.33, 0.46) too.", "Electrons, whose edge lies at A: 91000 mₑ in the ab plane and 1200 along c, with a harmonic mean of 3400. Their band comes within 0.02 eV of that edge at a point near k = (0.33, 0.33, 0.46), where the gap counts as direct. Their density-of-states mass, with all bands and valleys, is 44.8 mₑ. At the edge's own wavevector, the next band lies 0.26 eV higher. Among the states within 0.1 eV of the edge, that vertical distance falls to about 0.25 eV.", "The conduction band may be cerium's 4f, which r²SCAN misplaces."], "on_the_method": {"known_error": "We have no test on bands as narrow as its electrons' and holes', whose masses depend strongly on the functional, and whose real carriers often hop as small polarons."}}, "run_times": {"this_property": ["r²SCAN single point with band energies, 3 runs (9 atoms, 4×4×4 k-mesh): from 14 s (bands at 1 k-point) to 25 s (bands at 43 k-points) on 4 vCPUs (Intel Xeon), summing to 62 s.", "r²SCAN single point with band energies, 2 runs (9 atoms, 4×4×4 k-mesh, bands at 320 k-points): 8 to 19 s each on 16 vCPUs.", "BoltzTraP2, band interpolation and Boltzmann transport (9 atoms, 5 bands, 47 irreducible k-points): 4 s on 4 vCPUs (Intel Xeon).", "Together these used 12 vCPU-minutes."]}}